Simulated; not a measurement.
{"formula": "Ba3ZnGa", "space_group": "Cmcm", "property": "Bader charges", "method": {"name": "r²SCAN+rVV10, with Bader's analysis of the density", "program": "our DFT code", "known_error": "In our tests on over 100 crystals, our DFT code's and VASP's mean charges of an element differed by 0.01 e in the median, and by about 0.3 e at most, in perchlorates, where our DFT code's match a calculation with all the electrons."}, "notes": ["Sites are numbered by element in the order of the structure's list, and are given only where an element's atoms differ by 0.05 e or more.", "A Bader charge is not an oxidation state: in a salt it's usually smaller, and in an alloy it also counts how the atoms share the space.", "Our own script averages the atoms' charges, and gives any maximum of the density on a bond between two like atoms of a non-metal or metalloid to those atoms.", "Electrons between the atoms, as in an electride, count as an atom's unless the density has a maximum there."], "values": {"mean_charges_e": {"Ba": 0.89, "Zn": -1.12, "Ga": -1.54}, "charges_of_unlike_sites_e": {"Ba1": 0.8, "Ba2": 1.07, "Ba3": 0.79}, "mean_basin_volumes_Å3": {"Ba": 37.2, "Zn": 38.6, "Ga": 43.1}}, "structure": {"cell": {"a": 5.791, "b": 23.057, "c": 5.791}, "sites": [["Ba", "4c", 0, 0.0808, 0.25], ["Ba", "4c", 0, 0.2494, 0.25], ["Ba", "4c", 0, 0.4172, 0.25], ["Zn", "4c", 0, 0.6617, 0.25], ["Ga", "4c", 0, 0.8391, 0.25]], "relaxed_in": "r²SCAN+rVV10", "starting_structure": "a calculated one from the Alexandria database"}, "ground_state": {"method": "r²SCAN+rVV10", "program": "our DFT code", "energy_above_hull_meV_per_atom": 24, "magnetic_order": "none"}, "run_times": {"this_property": ["Our DFT code, r²SCAN+rVV10 single point with Bader charges (10 atoms, 280 k-points): 21 s on 16 vCPUs (AMD EPYC)."]}}